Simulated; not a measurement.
{"formula": "Sr3Zn2Ga3", "space_group": "Cmcm", "property": "Bader charges", "method": {"name": "r²SCAN, with Bader's analysis of the density", "program": "our DFT code", "known_error": "In our tests on over 100 crystals, our DFT code's and VASP's mean charges of an element differed by 0.01 e in the median, and by about 0.3 e at most, in perchlorates, where our DFT code's match a calculation with all the electrons."}, "notes": ["Sites are numbered by element in the order of the structure's list, and are given only where an element's atoms differ by 0.05 e or more.", "A Bader charge is not an oxidation state: in a salt it's usually smaller, and in an alloy it also counts how the atoms share the space.", "Our own script averages the atoms' charges, and gives any maximum of the density on a bond between two like atoms of a non-metal or metalloid to those atoms.", "Electrons between the atoms, as in an electride, count as an atom's unless the density has a maximum there."], "structure": {"cell": {"a": 4.661, "b": 11.089, "c": 15.707}, "sites": [["Sr", "4c", 0, 0.0956, 0.25], ["Sr", "8f", 0, 0.3873, 0.1043], ["Zn", "8f", 0, 0.3136, 0.6005], ["Ga", "4c", 0, 0.7967, 0.25], ["Ga", "8f", 0, 0.1049, 0.0391]], "relaxed_in": "r²SCAN", "starting_structure": "a calculated one from the Alexandria database"}, "values": {"mean_charges_e": {"Sr": 1.3, "Zn": -0.52, "Ga": -0.95}, "charges_of_unlike_sites_e": {"Ga1": -1.34, "Ga2": -0.76}, "mean_basin_volumes_Å3": {"Sr": 21.0, "Zn": 23.9, "Ga": 30.8}}, "ground_state": {"method": "r²SCAN", "program": "our DFT code", "energy_above_hull_meV_per_atom": 28, "magnetic_order": "none"}, "run_times": {"this_property": ["Our DFT code, r²SCAN single point with Bader charges (16 atoms, 288 k-points): 16 s on 16 vCPUs (AMD EPYC)."]}}